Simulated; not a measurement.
{"formula": "CeAuSn", "space_group": "P6_3mc", "property": "magnetic ground state among collinear orders", "method": {"name": "r²SCAN", "program": "dft", "known_error": "On compounds of Ce, Yb and the actinides in our tests, it told rightly whether a magnet has a net moment or is an antiferromagnet in 29 of 41, and gave moments to 30 of 43 that have no magnetic order."}, "notes": ["The moments are spins alone, and a site's is that within a sphere whose radius is about 0.4 of its atom's shortest bond.", "The values with spin–orbit coupling rest on a further run, with no atom moved and the spins started along c. All the others leave it out.", "r²SCAN leaves the 4f electron of trivalent Ce at the Fermi level, which can make an insulator a metal. A partly filled 4f shell has several states in r²SCAN, and a calculation can end in one that is up to 0.1 eV per atom above the lowest.", "The ground state's two gaps alone don't show whether spin–orbit coupling has inverted the bands.", "In our tests on intermetallic compounds and pnictides of trivalent Ce, HSE06 closed so narrow a gap in about half, and widened it in most others. So the gap in r²SCAN can be too wide as well as too narrow, and the crystal may be a metal.", "The moment on Ce is the spin alone, without the orbital moment, which opposes the spin and is usually larger."], "caution": "Some of these results are doubtful; see the notes after them.", "values": {"magnetic_order": "antiferromagnetic", "kind_of_order_is_decided_in_this_method": false, "net_moment_μB_per_formula_unit": 0.0, "site_moments_μB": {"Ce": [1.04, -1.04]}, "with_spin_orbit": {"sizes_of_spin_moments_μB": {"Ce": 1.02}}, "without_it_on_the_same_k_points": {"sizes_of_spin_moments_μB": {"Ce": 1.04}}, "list_of_orders": [{"order": "the ground state's order (spins opposed in none of the Ce–Ce pairs at 3.89 Å and 2/3 at 4.76 Å)", "energy_meV_per_magnetic_atom": -53}, {"order": "spins opposed in half of the Ce–Ce pairs at 3.89 Å and 2/3 at 4.76 Å", "energy_meV_per_magnetic_atom": -46}, {"order": "spins opposed in all of the Ce–Ce pairs at 3.89 Å and 2/3 at 4.76 Å", "energy_meV_per_magnetic_atom": -42}, {"order": "spins opposed in all of the Ce–Ce pairs at 3.89 Å and none at 4.76 Å", "energy_meV_per_magnetic_atom": -41}, {"order": "parallel spins", "energy_meV_per_magnetic_atom": 0}]}, "structure": {"cell": {"a": 4.76, "c": 7.773}, "sites": [["Ce", "2a", 0, 0, 0], ["Au", "2b", "1/3", "2/3", 0.1907], ["Sn", "2b", "1/3", "2/3", 0.7768]], "relaxed_in": "r²SCAN", "starting_structure": "a measured one from the Crystallography Open Database"}, "measured": ["The measured magnetic order is antiferromagnetic, at low temperature (quoted by Reimann et al., Zeitschrift für Naturforschung B: A Journal of Chemical Sciences, 2023).", "A real order can be non-collinear, or repeat over a longer distance than any of the few arrangements that are calculated."], "ground_state": {"method": "r²SCAN", "program": "dft", "energy_above_hull_meV_per_atom": 0}, "notes_on_the_results": {"notes": ["By their coarse meshes of k-points, the list's energies can be several meV off.", "The magnetic order is undecided, since the states that were compared may fill their orbitals differently. The values are for the one that ends lowest. Spins are parallel out to 3.89 Å, and opposed in 2/3 of the Ce–Ce pairs at 4.76 Å and in 2/3 at 6.15 Å. The spins form alternating (100) layers, 4.1 Å apart.", "This is the lowest state found from seven collinear starts. The list's distances and energies, per Ce, are from rougher runs with fewer k-points, on the structure relaxed from parallel spins. With the two compared states relaxed and with the full k-points, this state lies 51 meV per Ce below parallel spins. The list leaves out further states, from −23 up.", "In our runs on such 4f spins, the parallel order and the best opposed one mostly lie within a few meV, so a difference this large probably comes from another filling of the 4f orbitals. So the order is in doubt."]}}